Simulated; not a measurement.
{"formula": "PdB2O4", "space_group": "I-42d", "property": "point defect", "of": {"defect": "S on O's site", "site": ["O", "16e", 0.0698, 0.6625, 0.248]}, "method": {"name": "r²SCAN supercell at one k-point, searched from several starting structures in PBEsol, corrected for its size, and set against HSE06's band edges", "program": "VASP 6.6.1, with our DFT code for the band edges and the permittivity, and pydefect 0.10.1 for the correction"}, "notes": ["An electron that might trap itself beside it wasn't sought. Only the nearest neighbours are listed, so longer bonds may be left out. In such a compound of Pd, HSE06's gap may be too wide as well as too narrow, and the levels' depths err with it. The edges' error also passes into the formation energies of charged states, and of those with a shallow or localised carrier.", "The remaining notes are on the crystal's structure and ground state.", "In our tests on compounds of Rh, Ir, Pd, Pt or Au with oxygen or a halogen, the gap in r²SCAN was typically 30 to 50% narrower than HSE06's, which may itself be too wide."], "caution": "Some of these results are doubtful; see the notes after them.", "values": {"host_band_gap_eV": 2.92, "stable_charges": [1, 0], "transition_levels": [{"charges": "+1/0", "above_valence_band_eV": 1.04, "below_conduction_band_eV": 1.88}], "formation_energy_with_fermi_level_at_valence_band_top_eV": {"+1": 3.32, "0": 4.36}, "formation_energy_with_fermi_level_in_mid_gap_eV": 4.36, "growth_for_these_energies": {"favours_the_defect": "most", "chemical_potentials_from_elements_at_0_K_eV": {"S": -1.46, "O": -1.24}, "in_equilibrium_with": ["elemental Pd", "solid B₂O₃ from the Materials Project", "solid PdSO₄ from OQMD"]}, "unpaired_electrons": {"+1": 1, "0": 0}, "capture_of_a_carrier": {"charge_before": 1, "captures": "electron", "zero_phonon_line_eV": 1.88, "relaxation_energy_eV": 0.32, "mean_phonon_energy_meV": 95, "huang_rhys_factor": 3.4, "classical_barrier_to_nonradiative_capture_eV": 1.89, "emission_peak_if_radiative_eV": 1.56, "emission_width_at_300_K_eV": 0.42}}, "structure": {"cell": {"a": 11.685, "c": 5.709}, "sites": [["Pd", "4a", 0, 0, 0], ["Pd", "8d", 0.4196, 0.25, 0.125], ["B", "8d", 0.9992, 0.25, 0.125], ["B", "16e", 0.1483, 0.6846, 0.4465], ["O", "8d", 0.2487, 0.25, 0.125], ["O", "8d", 0.5893, 0.25, 0.125], ["O", "16e", 0.0698, 0.6625, 0.248], ["O", "16e", 0.0736, 0.1872, 0.2913]], "relaxed_in": "r²SCAN", "starting_structure": "a measured one from the Crystallography Open Database"}, "ground_state": {"method": "r²SCAN", "program": "our DFT code", "energy_above_hull_meV_per_atom": 0, "magnetic_order": "none"}, "notes_on_the_results": {"notes": ["Charges from +2 to −2 were calculated, in a supercell of 126 atoms whose images lie 11.7 Å apart. There, at one mean-value k-point, away from Γ, VASP relaxed 16 defect structures with PBEsol, and then, with r²SCAN, the best at each charge that the defect held. A relaxation stops, often at its first step in the second functional, once it is predicted to gain under 4 meV more in the first or 8 meV in the second, and that gain is counted. One that runs out of steps may have up to 50 meV left. The size correction (after Kumagai and Oba) uses a static permittivity of 6.3 to 6.5 by axis. Of three sites it is on the one that is lowest at a charge of 0, by 1.43 and 1.45 eV in PBEsol. Its other charges were started only there, and on another site its levels may differ. Of the four sites that O has, only three were calculated.", "Aligned by the mean electrostatic potential, HSE06's valence-band top lies 1.04 eV below r²SCAN's, and its conduction-band bottom 0.71 eV above r²SCAN's, whose gap is 1.18 eV with the supercell's settings. Unless it is said below, a deep level stays put while those edges move, so its depth changes by that edge's shift.", "At a charge of 0, it has 2 B at 1.83 to 1.87 Å and 1 Pd at 2.15 Å, where O had 2 B at 1.48 Å and 1 Pd at 2.07 Å, and lies 0.4 Å off the site. At a charge of +1, with one unpaired electron and 62% of the atoms' spin on one Pd and one S, it has 2 B at 1.87 to 1.91 Å and 2 Pd at 2.14 to 2.68 Å, where O had 2 B at 1.48 Å and 1 Pd at 2.07 Å, and lies 0.4 Å off the site.", "At a charge of +1 the defect can capture an electron from the conduction-band bottom, which frees 1.88 eV. The atoms then move, by 1.3 amu^½ Å in mass-weighted distance, and give 0.32 eV to phonons, so the emission peaks at 1.56 eV. Of that relaxation, 0.14 eV is the correction for the cell's size, mostly for the ions' polarisation beyond it. The motion and its forces are only those within the cell. By the forces that set off that motion, the phonons' mean energy is 95 meV, and so the Huang–Rhys factor is 3.4. That makes the band 0.41 eV wide at half its height in the cold, and 0.42 eV at 300 K. The two states' parabolas cross 1.9 eV up, which is the classical barrier to capture without light. Any error in HSE06's gap passes into these energies. Stiff modes rule the phonons' mean energy, so the Huang–Rhys factor is a lower bound. The electron is taken from its band's edge, though by this method it first traps itself in this crystal, by 0.31 eV, which would lower the zero-phonon line by as much. In our tests in GaN, this method's emission peaks were 0.15 to 0.9 eV too low.", "With the Fermi level at the valence-band top, the formation energy is 5.13 eV at a charge of +2. By these runs that charge is never stable, and in a larger cell the defect may not keep it.", "O₂ is taken as no richer than at 1000 K and 1 bar, and all else is at 0 K. The supercell's shape and volume were held, and the strain around this S reaches its images, so the formation energies may be too high or too low."], "on_the_method": {"known_error": "This sort of defect wasn't checked systematically, but donors' levels deeper than 0.1 eV were 0.4 eV from measured ones on average, and anion vacancies' 0.6 eV; formation energies were 0.5 eV off for Schottky and Frenkel pairs, nearly all in halides, and a like calculation of neutral oxygen vacancies was 0.8 eV off."}}, "run_times": {"this_property": ["Our DFT code, r²SCAN single point (42 atoms, 24 k-points): 22 s on 4 vCPUs (Intel Xeon).", "Our DFT code, HSE06 single point with band energies (42 atoms, 45 k-points, bands at 2 k-points): 4.4 min on 16 vCPUs (Intel Xeon).", "Our DFT code, r²SCAN single point with band energies (42 atoms, 45 k-points, bands at 4 k-points): 27 s on 4 vCPUs (Intel Xeon).", "Our DFT code, r²SCAN DFPT Γ-point phonons, permittivity and Born charges with their ground state (42 atoms, 81 k-points, further k-points of its own for the field's response): 5.7 min on 16 vCPUs (AMD EPYC).", "pydefect, finite-size charge corrections, 20 runs: 2 to 6 s each on 4 vCPUs, summing to 50 s.", "Its runs, timed or not, include those on the perfect crystal, and any on an element, but not those behind its hull of competing phases."]}}